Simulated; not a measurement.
{"formula": "Ti2GeSi", "space_group": "P2_1/m", "property": "core-level shift in X-ray photoemission", "of": {"line": "Ge 3d", "reference": "germanium, in space group 227"}, "method": {"name": "r²SCAN without spin–orbit coupling, with a core electron lifted to the Fermi level on one atom in a supercell of 32 atoms, and the valence electrons relaxed (ΔSCF). Our own script subtracts the reference crystal's result", "program": "VASP 6.6.1, with our DFT code and pydefect 0.10.1 for a charged supercell's images", "known_error": "In our tests on 43 lines of metals it missed the measured shifts by 0.3 eV on average, and Pd's and Pt's in intermetallics were about 0.6 too high."}, "notes": ["The reference is counted from its valence band's top, so the shift is higher than it would be from its Fermi level, by up to its gap. The reference's hole is corrected for its periodic images, and that is subtracted with it.", "A positive shift is a higher binding energy than the reference's. The initial-state part is from the level's depth in the ground state, and the screening part is positive where the hole is screened less well than in the reference. Satellites, vibrations and surfaces are left out.", "The level's depth is from the crystal's own cell, and the screening part from two runs of the supercell with the same settings, with the hole and without. There the hole's atom is a species of its own, and the others may have softer PAW files.", "The reference was calculated at its measured structure."], "values": {"binding_energy_from_the_fermi_level_eV": 28.78, "binding_energy_shift_eV": -0.58, "initial_state_part_eV": -0.34, "screening_part_eV": -0.24, "counted_from": "the Fermi level", "reference_counted_from": "the valence band's top"}, "structure": {"cell": {"a": 5.04, "b": 3.675, "c": 6.623, "beta": 90.23}, "sites": [["Ti", "2e", 0.126, 0.25, 0.1672], ["Ti", "2e", 0.3637, 0.25, 0.6872], ["Ge", "2e", 0.8379, 0.25, 0.5505], ["Si", "2e", 0.6421, 0.25, 0.043]], "relaxed_in": "r²SCAN", "starting_structure": "an ordered model of a disordered alloy, made by putting other elements into a structure from the Materials Project or the Crystallography Open Database and relaxing it with the learned potential PET-OMat"}, "ground_state": {"method": "r²SCAN", "program": "our DFT code", "energy_above_hull_meV_per_atom": 15, "magnetic_order": "none"}, "run_times": {"this_property": ["Our DFT code, r²SCAN DFPT permittivity and Born charges with their ground state (2 atoms, 9×9×9 k-mesh, further k-points of its own for the field's response): 6 s on 4 vCPUs (AMD EPYC).", "pydefect, image-charge correction: 3 s on 4 vCPUs (AMD EPYC).", "Its runs, timed or not, include those on its reference."]}}